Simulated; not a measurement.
{"formula": "BiTeI", "space_group": "P3m1", "property": "the optical frequencies, with the atoms that move in each", "method": {"name": "lattice dynamics at Γ, starting from the crystal as relaxed in r²SCAN+rVV10", "program": "our DFT code", "run_in": "r²SCAN+rVV10", "as_run": ["Our DFT code calculated the vibrations at Γ from displacements in r²SCAN+rVV10, for the relaxed crystal."], "in_general": "The harmonic frequencies at the zone centre of the primitive cell are calculated in the ground state's own method and magnetic order, for a metal or an insulator. They leave out the longitudinal shift, anharmonicity and the rest of the zone, so they can't show that a crystal is stable. Against 15 or more crystals' measurements, r²SCAN's and HSE06's highest frequency was typically 2 or 3% off, more if soft. Our DFT code gives the force constants, or VASP the forces on displaced atoms, from which our own scripts take them. The scripts impose the crystal's symmetry and the acoustic sum rule, and find the modes.", "caveats": ["It is sometimes given in P3, a subgroup of this structure's P3m1."]}, "notes": ["Our DFT code calculated the vibrations at Γ from displacements in r²SCAN+rVV10, for the relaxed crystal."], "structure": {"cell": {"a": 4.357, "c": 7.012}, "sites": [["Bi", "1a", 0, 0, 0], ["Te", "1b", "1/3", "2/3", 0.2426], ["I", "1c", "2/3", "1/3", 0.7005]], "relaxed_in": "r²SCAN+rVV10", "starting_structure": "a calculated one from the Materials Project"}, "values": {"lowest_optical_vibration_at_Γ_in_cm⁻¹": 61, "highest_vibration_at_Γ_without_the_longitudinal_shift_in_cm⁻¹": 153}, "notes_on_the_results": {"notes": ["Optical vibrations at Γ in cm⁻¹, each with the element that has the largest share of its kinetic energy: 61 (×2, 66% I), 101 (71% I), 109 (×2, 72% Te), 153 (52% Te). In a polar crystal these are the transverse frequencies.", "Each element's frequency in cm⁻¹, if one of its atoms moved in every primitive cell, all in step, with the other atoms held, as a root mean square over sites and directions: Bi 80, Te 102 and I 69. The root mean square of all the frequencies at Γ, with the three acoustic ones as zero, is 85 cm⁻¹."]}, "run_times": {"this_calculation": ["Our DFT code, r²SCAN+rVV10 finite-difference Γ-point phonons with their ground state (3 atoms, 144 k-points): 4.7 min on 4 vCPUs (Intel Xeon)."]}}